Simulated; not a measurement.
{"formula": "GaN", "space_group": "P6_3mc", "property": "a dopant's or impurity's charge states, levels and formation energy", "of": {"defect": "Se on N's site"}, "series": ["Guests on N's site in GaN (P6_3mc)", "Se on N's site in different crystals"], "results": {"r²SCAN": {"method": {"name": "r²SCAN supercell at one k-point, searched from several starting structures in PBEsol, corrected for its size, and set against HSE06's band edges, with the energies of the states that are stable or nearly so from a larger supercell of 140 atoms", "program": "VASP 6.6.1 for the supercells and the alignment of the band edges, and our DFT code for the host's permittivities, gap in HSE06 and competing phases, with our own scripts for the search, the relaxations and the size correction", "known_error": "As it's run here, 16 levels of single donors were 0.12 eV from measured ones on average, or 39% of their mean depth. It gave no value for 4 more, which may be the harder ones. The tests of the method as it's run here weren't blind: the calculation, and our rules for which values count, were refined after results on those cases had been seen, though nothing was fitted to them. With earlier builds and no larger supercell, a blind test missed our pass mark on 20 donors, whose depths were 0.15 eV from measured ones on average (75% of the mean depth). Formation energies were checked only for 8 interstitial 3d metals in Si, and were 0.43 eV (16%) from measured ones on average, and mostly too low.", "formation_energies": "They are VASP's, all lowered by 0.20 eV, which is our DFT code's difference from it on single points at a charge of +1, each with its own elements. That is because VASP's PAW files here are lighter."}, "values": {"host_band_gap_in_HSE06_eV": 3.21, "stable_charges": [1, 0], "further_charges_may_be_stable": true, "transition_levels": [{"charges": "+1/0", "rests_on": "a hydrogen-like model with r²SCAN's band mass", "above_valence_band_eV": 3.19, "below_conduction_band_eV": 0.03, "kind": "shallow donor"}], "formation_energy_with_fermi_level_at_valence_band_top_eV": {"+1": 0.29, "0": 3.47}, "formation_energy_with_fermi_level_in_mid_gap_eV": 1.89, "growth_for_these_energies": {"favours_the_defect": "most", "chemical_potentials_from_elements_at_0_K_eV": {"Se": -1.11, "N": -1.03}, "in_equilibrium_with": ["solid GaSe from the Materials Project"]}}, "bader_charges": {"method": "Bader's partition of r²SCAN's density in our DFT code, on VASP's structures and spins, in units of e. They are usually much smaller than formal charges.", "by_the_cell's_charge": {"+1": {"guest": -0.91, "atom_that_it_replaces": -1.67, "nearest_neighbours": [{"element": "Ga", "count": 4, "mean_charge": 1.58, "in_the_perfect_crystal": 1.67}]}}}, "second_code": {"method": "Our DFT code repeated the stable states in r²SCAN as single points on VASP's structures and spins, with its own PAW files and its own energies of the elements. It then searched each for a lower electronic state, with the spin free and the atoms held. The structures, the band edges, any change in a larger supercell and any hydrogen-like estimate are taken from the first calculation, so those aren't checked.", "formation_energy_from_the_elements_in_mid_gap": {"VASP_eV": 2.01, "dft_eV": 1.81, "difference_as_percent": -10.0}, "search_by_charge": {"+1": "It found no state more than 0.05 eV lower."}}}, "HSE06": {"method": {"name": "HSE06 supercell at one k-point, with the atoms relaxed from where r²SCAN left them after a search in PBEsol, and corrected for its size, with r²SCAN's changes of energy in a larger supercell of 140 atoms", "program": "Our DFT code, after the semilocal runs in VASP 6.6.1, with our own scripts for the search, the relaxations and the size correction", "known_error": "As it's run here, 19 levels of single donors were 0.10 eV from measured ones on average, or 32% of their mean depth. It gave no value for 1 more, which may be the harder ones. The tests of the method as it's run here weren't blind: the calculation, and our rules for which values count, were refined after results on those cases had been seen, though nothing was fitted to them. With an earlier build of VASP, no larger supercell and the atoms held, a blind test missed our pass mark on 20 donors, whose depths were 0.13 eV from measured ones on average (59% of the mean depth)."}, "values": {"host_band_gap_eV": 3.21, "stable_charges": [1, 0], "further_charges_may_be_stable": true, "transition_levels": [{"charges": "+1/0", "rests_on": "a hydrogen-like model with r²SCAN's band mass", "above_valence_band_eV": 3.19, "below_conduction_band_eV": 0.03, "kind": "shallow donor"}]}}, "DD-RSH-CAM": {"method": {"name": "DD-RSH-CAM supercell at one k-point, with the atoms relaxed from where r²SCAN left them after a search in PBEsol, and corrected for its size, with r²SCAN's changes of energy in a larger supercell of 140 atoms", "program": "Our DFT code, after the semilocal runs in VASP 6.6.1, with our own scripts for the search, the relaxations and the size correction", "known_error": "As it's run here, 20 levels of single donors were 0.15 eV from measured ones on average, or 50% of their mean depth, and mostly too deep. The tests of the method as it's run here weren't blind: the calculation, and our rules for which values count, were refined after results on those cases had been seen, though nothing was fitted to them. With an earlier build of VASP, no larger supercell and the atoms held, a blind test missed our pass mark on 17 donors, whose depths were 0.19 eV from measured ones on average (79% of the mean depth)."}, "values": {"host_band_gap_eV": 3.63, "stable_charges": [1, 0], "further_charges_may_be_stable": true, "transition_levels": [{"charges": "+1/0", "rests_on": "a hydrogen-like model with r²SCAN's band mass", "above_valence_band_eV": 3.61, "below_conduction_band_eV": 0.03, "kind": "shallow donor"}]}}}, "agreement": "The functionals r²SCAN, HSE06 and DD-RSH-CAM agree that this defect can turn positive (a donor level), and that it is stable at a charge of +1 and 0. A level counts here however deep it is, and needn't dope the crystal. Further charges may be stable in each. The one level that can be compared is (+1/0): r²SCAN, HSE06 and DD-RSH-CAM make it shallow by the same hydrogen-like model, and differ by under 1% of the gap. These results aren't independent: the hybrids start from r²SCAN's structures and spins, or from each other's, and try no other charge, and r²SCAN takes HSE06's band edges.", "formation_energy_from_the_elements_in_mid_gap": {"about": "The guest comes from its element at 0 K, and any atom that it replaces returns to its own, so no compound limits their chemical potentials. The Fermi level is in the middle of HSE06's gap, and each method has its own lowest charge there. The elements have r²SCAN's structures and magnetic orders in each method, but for weak moments and moves worth under 0.05 eV, and any change that r²SCAN found in a larger supercell is added in each. Unless it's noted otherwise, the r²SCAN and rev-vdW-DF2 values are VASP's, shifted by our DFT code's difference from it on single points in r²SCAN. The HSE06 value comes from the same code and supercells as its levels, with no dispersion forces. The rev-vdW-DF2 value comes from single points in VASP on r²SCAN's structures and spins, at each charge within 0.5 eV of the lowest in r²SCAN. HSE06's and rev-vdW-DF2's formation energies haven't been checked against measurements. The shift of VASP's values is 0.20 eV downwards.", "r²SCAN": {"program": "VASP, shifted towards our DFT code", "charge": 1, "energy_eV": 1.81}, "HSE06": {"program": "our DFT code", "charge": 1, "energy_eV": 1.64, "by_charge_with_fermi_level_at_valence_band_top_eV": {"+1": 0.03}}, "rev-vdW-DF2": {"program": "VASP, shifted towards our DFT code", "charge": 1, "energy_eV": 2.03}, "agreement": {"on_the_sign": "they agree", "spread_eV": 0.39, "spread_as_percent_of_the_mean_size": 21}}, "explaining_quantities": {"about": "These are for the first supercell, and the charges that came out stable, except those whose energy is only an estimate. Each functional relaxes from the last one's structure, and stops once it's predicted to gain under 8 meV more (16 in r²SCAN, after its first step), so distances may be a few hundredths of an Å off its own minimum, or still the last one's. One k-point can split bonds that should be equal, by as much as 6% for a soft centre in a narrow gap, and so a splitting of that size doesn't show a real distortion. A guest's move off its site may be false too. Orbitals are Kohn–Sham ones at the supercell's one k-point, which misses the band edges, and count from that functional's own valence-band top with no correction for the cell's charge, so they aren't transition levels. The nearest atoms needn't all be bonded.", "host_band_edges_on_r²SCAN's_structure_with_the_mean_potentials_aligned": {"r²SCAN": {"valence_band_top_eV": 0.0, "conduction_band_bottom_eV": 2.33}, "HSE06": {"valence_band_top_eV": -0.56, "conduction_band_bottom_eV": 2.65}}, "host_static_permittivity_in_r²SCAN_principal_values": [9.6, 9.6, 10.6], "r²SCAN": {"moments_and_shares": "within VASP's atomic spheres", "nearest_atoms_of_the_replaced_atom_Å": {"Ga": [1.95, 1.95, 1.95, 1.95]}, "by_charge": {"+1": {"nearest_atoms_Å": {"Ga": [2.29, 2.29, 2.29, 2.33]}, "guest_off_its_site_Å": 0.06, "largest_move_of_a_host_atom_Å": 0.44, "the_cell's_moment_μB": 0, "highest_filled_orbital": {"eV": -0.18, "percent_on_the_guest": 4}, "lowest_empty_orbital": {"eV": 3.3, "percent_on_the_guest": 1}}}}, "HSE06": {"moments_and_shares": "Hirshfeld's and Voronoi's, in our DFT code", "nearest_atoms_of_the_replaced_atom_Å": {"Ga": [1.95, 1.95, 1.95, 1.95]}, "by_charge": {"+1": {"nearest_atoms_Å": {"Ga": [2.31, 2.31, 2.31, 2.33]}, "guest_off_its_site_Å": 0.07, "largest_move_of_a_host_atom_Å": 0.45, "the_cell's_moment_μB": 0, "highest_filled_orbital": {"eV": -0.21, "percent_on_the_guest": 6}, "lowest_empty_orbital": {"eV": 4.19, "percent_on_the_guest": 1}}}}, "DD-RSH-CAM": {"moments_and_shares": "Hirshfeld's and Voronoi's, in our DFT code", "nearest_atoms_of_the_replaced_atom_Å": {"Ga": [1.95, 1.95, 1.95, 1.95]}, "by_charge": {"+1": {"nearest_atoms_Å": {"Ga": [2.31, 2.32, 2.32, 2.34]}, "guest_off_its_site_Å": 0.08, "largest_move_of_a_host_atom_Å": 0.46, "the_cell's_moment_μB": 0, "highest_filled_orbital": {"eV": -0.21, "percent_on_the_guest": 7}, "lowest_empty_orbital": {"eV": 4.72, "percent_on_the_guest": 1}}}}}, "structure": {"host": {"relaxed_in": "r²SCAN", "relaxed_by": "our DFT code", "cell": {"a": 3.184, "c": 5.184}, "sites": [["Ga", "2b", "1/3", "2/3", 0], ["N", "2b", "1/3", "2/3", 0.3768]], "starting_structure": "a calculated one from the Materials Project"}, "defect_in_r²SCAN": {"supercell_vectors_Å": [[9.552, 0.0, 0.0], [4.776, 8.272, 0.0], [0.0, 0.0, 10.369]], "the_16_nearest_atoms_from_the_guest_by_charge_Å": {"+1": [["Ga", 1.85, -1.07, 0.82], ["Ga", -1.85, -1.07, 0.82], ["Ga", 0.0, 2.14, 0.82], ["Ga", 0.0, 0.01, -2.33], ["N", 3.22, 0.0, 0.05], ["N", 1.61, 2.79, 0.05], ["N", 1.61, -2.79, 0.05], ["N", -1.63, -0.94, -2.62], ["N", -1.62, 2.79, 0.05], ["N", -1.61, -2.79, 0.05], ["N", -3.23, 0.0, 0.05], ["N", 1.63, -0.94, -2.62], ["N", 0.0, 1.89, -2.62], ["Ga", 0.0, 0.0, 3.27], ["N", -1.62, -0.93, 2.71], ["N", 1.62, -0.93, 2.71]]}}}, "notes": {"on all the methods": ["Charges from +1 to −1 were calculated, in a supercell of 72 atoms whose images lie 9.6 Å apart. There, at one mean-value k-point, away from Γ, VASP relaxed 14 defect structures with PBEsol, and then, with r²SCAN, the best at each charge that the defect held. A relaxation stops, often at its first step in the second functional, once it is predicted to gain under 4 meV more in the first or 8 meV in the second (16 after its first step), and that gain is counted. One that runs out of steps may have up to 50 meV left. The size correction (after Kumagai and Oba) uses a static permittivity of 9.6 to 10.6 by axis. Of the structures in PBEsol, 4 began from random distortions, at a charge of +1. Where PBEsol left other forms near the best there, the lowest few were relaxed in r²SCAN too. That stage found no clearly lower state that is counted.", "At a charge of −1 the extra electrons spread widely from each of the search's usual starting structures that settled in PBEsol, whose conduction band lies too low. So three distorted starting structures were relaxed again at a k-point where that band lies 1.28 eV higher. None gave a settled structure with those electrons localised in the gap. A DX centre isn't ruled out.", "Only the nearest neighbours are listed, so longer bonds may be left out.", "Every value leaves out spin–orbit coupling, which in r²SCAN hardly changes the host's gap.", "The host was relaxed with its symmetry kept. On a coarser k-mesh that both codes took, VASP's gap with the supercell's PAW files differs from our DFT code's in HSE06 by −0.009 eV (−0.3%), and in DD-RSH-CAM by −0.003 eV (−0.1%).", "DD-RSH-CAM's share of exact exchange comes from the electronic permittivity in r²SCAN, and wasn't made self-consistent. Fitted to the screening in the random-phase approximation on r²SCAN's bands, its inverse range is 1.44 Å⁻¹.", "The search can still miss a lower structure. In 91 settled defects of a random sample, twelve further random starting structures at each charge that they held lowered the least energy at some Fermi level by over 0.1 eV in 11, in r²SCAN's first supercell. The median of those falls was 0.4 eV (17% of the gap), and the largest 1.9 eV. Counting unstable charges too, 27 of 424 states fell by over 0.1 eV. This record's values include no such further random structures.", "To scale any error here, 0.1 eV is 3.1% of this crystal's gap in HSE06. The tests and other runs of ours that the methods' notes cite mostly used earlier builds of the programs."], "on r²SCAN": ["Aligned by the mean electrostatic potential, HSE06's valence-band top lies 0.56 eV below r²SCAN's, and its conduction-band bottom 0.32 eV above r²SCAN's, whose gap is 2.33 eV with the supercell's settings. Unless it is said below, a deep level stays put while those edges move, so its depth changes by that edge's shift.", "With r²SCAN, VASP also relaxed the states that are stable or nearly so in a larger supercell, of 140 atoms whose images lie 12.2 Å apart, and corrected them likewise. That changed their energies by −0.26 eV at +1. The results include those changes, while the structures are the first cell's. Any other charge takes the change of the nearest one that was repeated. Counting from the valence-band top, the first cell alone gave (+1/0) shallow, about 0.026 eV from the conduction-band bottom by a hydrogen-like model. A still larger cell might move the formation energy by up to as much again, either way.", "The level (+1/0) is shallow: no deeper state of its electron was found by a search that began in PBEsol, and a hydrogen-like model with a calculated band mass of 0.19 free-electron masses binds it by roughly 0.026 eV.", "At a charge of +1, it has 4 Ga at 2.29 to 2.33 Å, where N had 4 Ga at 1.95 Å.", "N₂ is taken as no richer than at 1000 K and 1 bar, and all else is at 0 K.", "The supercell's shape and volume were held, and the strain around this Se reaches its images, so the formation energies may be too high or too low.", "HSE06 often makes so wide a gap too narrow, by a few tenths of an eV or, in the widest, by over 2 eV, so levels may lie further from one edge or both than is given, and one just inside the true gap may be missed. The edges' error also passes into the formation energies of charged states, and of those with a shallow or localised carrier.", "The chemical potentials rest on energies at 0 K in r²SCAN, by our DFT code, of the elements, the host and any competing phases, each relaxed within its symmetry and searched for lower magnetic states in small cells. Those phases were picked from lists of known and predicted crystals by earlier calculations and learned potentials' estimates, so one may have been missed. Unmeasured cells that seem to be only the host with a little of the guest weren't counted.", "The formation energy depends only on the difference between the two chemical potentials, and other pairs may give the same."], "on HSE06": ["Our DFT code then relaxed the perfect cell and two of the defect's structures in HSE06, on the same lattice. The perfect cell's atoms hardly moved. The valence-band top and the gap of 3.21 eV are HSE06's by our DFT code for the crystal's own cell, whose atoms were relaxed likewise, but on a k-mesh and with its symmetry kept. That hardly changed the gap.", "At each structure's end our DFT code searched for a lower electronic state, with the net spin free. The atoms were held in that search, so it can miss a state that is lower only once they have moved. For the states that count it found none more than 0.03 eV lower.", "With r²SCAN, VASP also relaxed the states that are stable or nearly so in a larger supercell, of 140 atoms whose images lie 12.2 Å apart, and corrected them likewise. That changed their energies by −0.26 eV at +1. HSE06 wasn't run in that cell, and its energies at those charges are given the same changes. Any other charge takes the change of the nearest one that was repeated.", "As the Fermi level rises through the gap, the defect's charge goes from +1 to 0. (+1/0) is shallow: no deeper state of its electron was found, and a hydrogen-like model with a calculated band mass of 0.19 free-electron masses binds it by roughly 0.026 eV. No negative state was found to be stable in the gap.", "Counting from the valence-band top, the study from r²SCAN's energies, in the same gap, has (+1/0) shallow, about 0.026 eV from the conduction-band bottom by a hydrogen-like model.", "At a charge of +1, it has 4 Ga at 2.31 Å, where N had 4 Ga at 1.95 Å.", "In HSE06 some of the charge is in a band at a charge of 0, so that state is left out.", "The defect's own relaxation in HSE06 gained 0.00 eV at +1.", "These further numbers aren't settled. A state at a charge of 0 isn't counted, since some of the charge is in a band. If it is counted, then by HSE06's own states, at +1 and 0, (+1/0) lies 0.68 eV inside the conduction band. The energy of so spread an electron depends on the cell. At its one k-point, the perfect crystal's lowest empty level lies 1.03 eV above the conduction-band bottom, and the electron gains up to 0.16 eV by exchange with itself.", "A shallow level's depth isn't the hybrid's own, since the model takes the mass and permittivity that the study in r²SCAN used. HSE06 often makes so wide a gap too narrow, by a few tenths of an eV or, in the widest, by over 2 eV, so levels may lie further from one edge or both than is given, and one just inside the true gap may be missed."], "on DD-RSH-CAM": ["Our DFT code then relaxed the perfect cell and two of the defect's structures in DD-RSH-CAM, on the same lattice. The perfect cell's atoms hardly moved. The valence-band top and the gap of 3.63 eV are DD-RSH-CAM's by our DFT code for the crystal's own cell, whose atoms were relaxed likewise, but on a k-mesh and with its symmetry kept. That hardly changed the gap. DD-RSH-CAM's share of exact exchange falls from 100% at short range to 18% at long range, which is the inverse of the crystal's electronic permittivity, and is half way between at 0.3 Å.", "At each structure's end our DFT code searched for a lower electronic state, with the net spin free. The atoms were held in that search, so it can miss a state that is lower only once they have moved. For the states that count it found none more than 0.03 eV lower.", "With r²SCAN, VASP also relaxed the states that are stable or nearly so in a larger supercell, of 140 atoms whose images lie 12.2 Å apart, and corrected them likewise. That changed their energies by −0.26 eV at +1. DD-RSH-CAM wasn't run in that cell, and its energies at those charges are given the same changes. Any other charge takes the change of the nearest one that was repeated.", "As the Fermi level rises through the gap, the defect's charge goes from +1 to 0. (+1/0) is shallow: no deeper state of its electron was found, and a hydrogen-like model with a calculated band mass of 0.19 free-electron masses binds it by roughly 0.026 eV. No negative state was found to be stable in the gap.", "Counting from the valence-band top, the study from r²SCAN's energies, in HSE06's gap of 3.2 eV, has (+1/0) shallow, about 0.026 eV from the conduction-band bottom by a hydrogen-like model.", "At a charge of +1, it has 4 Ga at 2.31 to 2.34 Å, where N had 4 Ga at 1.95 Å.", "In DD-RSH-CAM some of the charge is in a band at a charge of 0, so that state is left out.", "The defect's own relaxation in DD-RSH-CAM gained 0.01 eV at +1.", "These further numbers aren't settled. A state at a charge of 0 isn't counted, since some of the charge is in a band. If it is counted, then by DD-RSH-CAM's own states, at +1 and 0, (+1/0) lies 0.57 eV inside the conduction band. The energy of so spread an electron depends on the cell. At its one k-point, the perfect crystal's lowest empty level lies 1.14 eV above the conduction-band bottom, and the electron gains up to 0.35 eV by exchange with itself.", "A shallow level's depth isn't the hybrid's own, since the model takes the mass and permittivity that the study in r²SCAN used."]}, "run_times": ["HSE06 single point, with a search for lower states, in our DFT code (72 atoms): 183 s on 8 vCPUs (AMD EPYC).", "HSE06 relaxation, with a search for lower states, in our DFT code (72 atoms): 93 s on 8 vCPUs (AMD EPYC).", "HSE06 band edges of the host in our DFT code (4 atoms): 6 s on 16 vCPUs (AMD EPYC).", "HSE06 relaxation of the host's own cell in our DFT code (4 atoms): 14 s on 8 vCPUs (Intel Xeon).", "HSE06 band edges of the host in our DFT code (4 atoms): 13 s on 8 vCPUs (AMD EPYC).", "HSE06 relaxation, with a search for lower states, in our DFT code, 2 runs (72 atoms): 22 to 30 s each on one H200.", "DD-RSH-CAM single point, with a search for lower states, in our DFT code (72 atoms): 326 s on 8 vCPUs (AMD EPYC).", "DD-RSH-CAM relaxation, with a search for lower states, in our DFT code (72 atoms): 157 s on 8 vCPUs (AMD EPYC).", "DD-RSH-CAM band edges of the host in our DFT code (4 atoms): 7 s on 16 vCPUs (AMD EPYC).", "DD-RSH-CAM relaxation of the host's own cell in our DFT code (4 atoms): 15 s on 8 vCPUs (AMD EPYC).", "DD-RSH-CAM band edges of the host in our DFT code (4 atoms): 21 s on 8 vCPUs (Intel Xeon).", "DD-RSH-CAM relaxation, with a search for lower states, in our DFT code, 2 runs (72 atoms): 24 to 30 s each on one H200.", "HSE06 single point of a reference in our DFT code, 2 runs (2 to 3 atoms): 8 to 26 s each on 8 vCPUs (AMD EPYC).", "r²SCAN single point, with a search for lower states, in our DFT code, 2 runs (72 atoms): 39 to 57 s each on 8 vCPUs (AMD EPYC).", "r²SCAN single point of a reference in our DFT code, 2 runs (2 to 3 atoms): 3 to 4 s each on 8 vCPUs (AMD EPYC)."]}